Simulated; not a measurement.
{"formula": "Ti5Co6In", "space_group": "Cmmm", "property": "relaxed structure and formation energy", "method": {"name": "r²SCAN", "program": "dft", "known_error": "On magnetic metals in our tests, it missed measured formation enthalpies by 0.08 eV per atom and volumes by 2% on average. Its competing phases and elements may have used any of our builds. Put on one zero, their energies agreed within 0.13 meV per atom in nine of ten, but about one magnetic run in fifty ended in another state."}, "notes": ["A learned potential took the relaxation's first steps, and DFT finished it. No distortion of lower symmetry was looked for, except any that an order of spins or orbitals brings, so the crystal may be unstable against one.", "The hull is built from a list of measured and predicted phases of these elements, in the same method. Most of those were relaxed by a learned potential and then loosely by DFT, which in a few left the potential's cell as it was.", "In our tests the cohesive energies of 22 transition metals missed by 0.4 eV per atom on average, and a compound carries its elements' errors in proportion.", "The states at the Fermi level are averaged over about 0.1 eV.", "A label such as Ti1 counts that element's sites, in the structure's order.", "The formation energy is relative to ω-Ti (lower in r²SCAN than its usual form), ferromagnetic fcc Co (lower in r²SCAN than its usual form) and tetragonal In.", "Our list of phases has no other structure of this formula, so none was compared.", "r²SCAN puts the magnetic metals Cr, Fe and Co too low in energy beside many of their compounds, so one that has been made can seem unstable, most of all where that element is among its competing phases. In our tests, the formation energies of CoSb, Co₂P, Zr₂Co, HfCo₂, FeGe, FeSi and Cr₃Si lay about 0.1 to 0.2 eV per atom above measured ones, but those of Pt's alloys with Cr or Fe (CrPt₃, FePt, FePt₃ and Fe₃Pt) lay about as far below.", "r²SCAN can give a metal moments that are too large, or that the real one lacks, and can choose the wrong order."], "values": {"formation_energy_eV_per_atom": -0.371, "energy_above_hull_meV_per_atom": 3, "cohesive_energy_eV_per_atom": 4.89, "band_gap_eV": 0.0, "states_at_fermi_level_per_eV_per_atom": 0.36, "unenhanced_sommerfeld_coefficient_mJ_per_K2_per_mol_of_atoms": 0.84, "density_g_per_cm3": 7.21, "volume_Å3_per_atom": 13.58, "magnetic_order": "ferromagnetic", "kind_of_order_is_decided_in_this_method": true, "net_moment_μB_per_formula_unit": 4.99, "dimensions_of_bonding": 3, "is_polar": false, "nearest_neighbours_Å": {"Ti–Co": 2.5, "Co–In": 2.67}, "neighbours": {"Ti1": "8 Co (4 at 2.54 and 4 at 2.66 Å), 2 In at 3.01 Å and 4 Ti at 3.01 Å", "Ti2": "8 Co (2 at 2.50, 2 at 2.55 and 4 at 2.58 Å) and 6 Ti (2 at 2.99 and 4 at 3.01 Å)", "Ti3": "8 Co (2 at 2.58, 4 at 2.62 and 2 at 2.65 Å), 2 In at 2.98 Å and 4 Ti (2 at 3.01 and 2 at 3.05 Å)", "Co1": "6 Ti (2 at 2.54, 2 at 2.55 and 2 at 2.65 Å), 2 In at 2.67 Å and 1 Co at 2.78 Å", "Co2": "7 Ti at 2.50 to 2.66 Å, 1 In at 2.70 Å and 6 Co at 2.88 to 3.08 Å", "In": "8 Co (4 at 2.67 and 4 at 2.70 Å) and 6 Ti (4 at 2.98 and 2 at 3.01 Å)"}, "lowest_mixture_of_other_formulas": [{"formula": "Ti3Co4In", "space_group": "R-3m", "share_of_atoms": 0.667, "formation_energy_eV_per_atom": -0.358, "structure_is_by_analogy": true}, {"formula": "TiCo", "space_group": "Pm-3m", "share_of_atoms": 0.333, "formation_energy_eV_per_atom": -0.408, "structure_is_from": "the Materials Project"}], "energy_above_that_mixture_meV_per_atom": 3}, "structure": {"cell": {"a": 4.243, "b": 12.759, "c": 6.019}, "sites": [["Ti", "2a", 0, 0, 0], ["Ti", "4i", 0, 0.3326, 0], ["Ti", "4j", 0, 0.3359, 0.5], ["Co", "4l", 0, 0.5, 0.2311], ["Co", "8n", 0, 0.1738, 0.2445], ["In", "2d", 0, 0, 0.5]], "relaxed_in": "r²SCAN", "before_relaxation": {"source": "a calculated one from the Alexandria database", "space_group": "Cmmm", "cell": {"a": 4.242, "b": 12.772, "c": 6.002}, "sites": [["Ti", "2a", 0, 0, 0], ["Ti", "4i", 0, 0.3331, 0], ["Ti", "4j", 0, 0.3357, 0.5], ["Co", "4l", 0, 0.5, 0.2277], ["Co", "8n", 0, 0.1755, 0.2453], ["In", "2d", 0, 0, 0.5]]}}, "notes_on_the_results": {"notes": ["The relaxed crystal is itself among the listed phases, one from Alexandria."]}, "run_times": {"relaxation_and_ground_state": ["The learned potential PET-OMat, first guess at the structure, which DFT may not use (12 atoms): 10 s on 4 vCPUs (AMD EPYC).", "r²SCAN single point, 2 runs (12 atoms, spin-polarised): 49 s (270 k-points, light settings) and 50 s (60 k-points) on 4 vCPUs (AMD EPYC).", "r²SCAN relaxation (12 atoms, 216 k-points, spin-polarised, 6 steps): 34 s on 4 vCPUs (AMD EPYC 9R45).", "r²SCAN relaxation, 4 runs (spin-polarised): from 31 s (24 atoms, 120 k-points, 5 steps) to 71 s (24 atoms, 135 k-points, 6 steps) on 16 vCPUs (AMD EPYC), summing to 3.4 min.", "r²SCAN single point, 30 runs: from 12 s (12 atoms, 270 k-points, light settings) to 4.0 min (24 atoms, 135 k-points, spin-polarised, light settings) on 4 vCPUs, summing to 48 min.", "r²SCAN single point, 4 runs (spin-polarised): from 28 s (24 atoms, 270 k-points) to 76 s (24 atoms, 280 k-points) on 16 vCPUs (AMD EPYC), summing to 3.0 min.", "r²SCAN single point with band energies, 2 runs (12 atoms, 540 k-points, spin-polarised): 17 s (bands at 5 k-points) and 41 s (bands at 220 k-points) on 16 vCPUs (AMD EPYC).", "Together these used 5.3 vCPU-hours."]}}